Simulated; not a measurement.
{"formula": "Cu2CdSiSe2S2", "space_group": "C2", "property": "core-level shift in X-ray photoemission", "of": {"line": "Si 2p", "reference": "silicon, in space group 227"}, "method": {"name": "r²SCAN without spin–orbit coupling, with a core electron taken out of one atom in a supercell of 48 atoms, and the valence electrons relaxed (ΔSCF). Our own script subtracts the reference crystal's result", "program": "VASP 6.6.1, with our DFT code and pydefect 0.10.1 for a charged supercell's images", "known_error": "In our tests on 31 lines of mostly covalent crystals with a gap and no oxygen or halogen, it missed the measured shifts by 0.3 eV on average, usually too high, and by about 0.9 in diamond, AlN and ZnS, while in ionic oxides most shifts were about 1 eV too high."}, "notes": ["The hole leaves the supercell charged. The screening part includes a correction of +0.28 eV for its periodic images, with the electrons' permittivity of 7.4 to 7.7 that our DFT code gives in r²SCAN.", "Counted from the valence band's top, as the known error's measurements of such crystals are too, a shift tells as much of that top as of the atom's charge. Counted from the Fermi level, as most spectra are, the line would lie higher by up to that top's real distance from the conduction band. The top is r²SCAN's, whose error differs between kinds of state, so a small shift between two crystals with unlike tops may be the functional's.", "The reference is counted from its valence band's top, so the shift is higher than it would be from its Fermi level, by up to its gap. The reference's hole is corrected for its periodic images, and that is subtracted with it.", "A positive shift is a higher binding energy than the reference's. The initial-state part is from the level's depth in the ground state, and the screening part is positive where the hole is screened less well than in the reference. Satellites, vibrations and surfaces are left out.", "The level's depth is from the crystal's own cell, and the screening part from two runs of the supercell with the same settings, with the hole and without. There the hole's atom is a species of its own, and the others may have softer PAW files.", "The reference was calculated at its measured structure.", "The remaining notes are on the crystal's structure and ground state.", "r²SCAN puts Cu's and Ag's filled d levels too high, so such a compound's gap is typically 0.6 to 1.1 eV too narrow, and can close."], "structure": {"cell": {"a": 11.878, "b": 5.59, "c": 5.598, "beta": 117.18}, "sites": [["Cu", "4c", 0.2504, 0, 0.2791], ["Cd", "2a", 0, 0.4972, 0], ["Si", "2b", 0, 0.018, 0.5], ["Se", "4c", 0.1342, 0.7866, 0.8546], ["S", "4c", 0.1269, 0.2277, 0.4059]], "relaxed_in": "r²SCAN", "starting_structure": "a calculated one from the Open Quantum Materials Database"}, "values": {"binding_energy_from_the_valence_band_top_eV": 100.96, "binding_energy_shift_eV": 2.17, "initial_state_part_eV": 1.97, "screening_part_eV": 0.2, "counted_from": "the valence band's top", "reference_counted_from": "the valence band's top"}, "ground_state": {"method": "r²SCAN", "program": "our DFT code", "energy_above_hull_meV_per_atom": 12, "magnetic_order": "none"}, "run_times": {"this_property": ["Our DFT code, r²SCAN DFPT permittivity and Born charges with their ground state (8 atoms, 200 k-points, 8×8×8 k-mesh for the density and further k-points of its own for the field's response): 2.7 min on 16 vCPUs (Intel Xeon).", "pydefect, image-charge correction, 2 runs: 2 s each on 4 vCPUs (AMD EPYC).", "Our DFT code, r²SCAN DFPT permittivity and Born charges with their ground state (2 atoms, 9×9×9 k-mesh, further k-points of its own for the field's response): 3 s on 4 vCPUs (AMD EPYC).", "Its runs, timed or not, include those on its reference."]}}